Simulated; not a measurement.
{"formula": "Ga2TeSe4", "space_group": "I4/m", "property": "point defect", "of": {"defect": "interstitial H"}, "method": {"name": "DD-RSH-CAM supercell at one k-point, with the atoms held where r²SCAN+rVV10 left them after a search in PBEsol, and corrected for its size", "program": "VASP 6.6.1, with our DFT code for the band gap and the permittivities, and pydefect 0.10.1 for the correction"}, "notes": ["Charges from +1 to −1 were calculated, in a supercell of 56 atoms whose images lie 12.4 Å apart. There, at one mean-value k-point, away from Γ, VASP relaxed eleven defect structures with PBEsol, and then, with r²SCAN+rVV10, the best at each charge that the defect held. A relaxation stops, often at its first step in the second functional, once it is predicted to gain under 4 meV more in the first or 8 meV in the second, and that gain is counted. One that runs out of steps may have up to 50 meV left. The size correction (after Kumagai and Oba) uses a static permittivity of 10 to 23 by axis.", "VASP then ran DD-RSH-CAM on three of the defect's structures and on the perfect cell, with the atoms held. Those are the states that were stable in r²SCAN or might become so, and the hybrid hasn't tested any other charge. The valence-band top is the perfect cell's highest level, moved by r²SCAN's step from its k-point to the true top, and the gap of 2.3 eV is DD-RSH-CAM's by our DFT code. These values leave out spin–orbit coupling, which hardly changes the ground state's gap. DD-RSH-CAM's share of exact exchange falls from 100% at short range to 11% at long range, which is the inverse of the crystal's electronic permittivity, and is half way between at 0.4 Å.", "Only its likeliest places were calculated, so a lower one may have been missed. Only the nearest neighbours are listed, so longer bonds may be left out.", "The remaining notes are on the crystal's structure and ground state.", "The gap in r²SCAN+rVV10 is typically 20 to 30% too narrow, by our tests."], "caution": "Some of these results are doubtful; see the notes after them.", "values": {"host_band_gap_eV": 2.3, "stable_charges": [1, 0, -1], "transition_levels": [{"charges": "+1/0", "above_valence_band_eV": 1.48, "below_conduction_band_eV": 0.82}, {"charges": "0/-1", "above_valence_band_eV": 1.48, "below_conduction_band_eV": 0.82}]}, "structure": {"cell": {"a": 7.509, "c": 6.402}, "sites": [["Ga", "4d", 0, 0.5, 0.25], ["Te", "2a", 0, 0, 0], ["Se", "8h", 0.1769, 0.3329, 0]], "relaxed_in": "r²SCAN+rVV10", "starting_structure": "a calculated one, made by putting other elements into a structure from the Materials Project or the Crystallography Open Database and relaxing it with the learned potential PET-OMat"}, "ground_state": {"method": "r²SCAN+rVV10", "program": "our DFT code", "energy_above_hull_meV_per_atom": 0, "magnetic_order": "none"}, "notes_on_the_results": {"notes": ["As the Fermi level rises through the gap, the defect's charge goes from +1 to 0, then −1. (+1/0) lies 1.48 eV above the valence-band top and 0.82 eV below the conduction-band bottom. (0/−1) lies 1.48 eV above the valence-band top and 0.82 eV below the conduction-band bottom.", "Counting from the valence-band top, the study from r²SCAN+rVV10's energies, in HSE06's gap of 2.2 eV, has (+1/0) at 1.34 eV; (0/−1) at 1.40 eV. That puts (+1/0) 0.86 eV and (0/−1) 0.80 eV below HSE06's conduction-band bottom.", "At a charge of +1, it has 1 Te at 1.69 Å. At a charge of 0, with one unpaired electron and 53% of the atoms' spin on one Te, it has 1 Te at 1.68 Å. At a charge of −1, it has 1 Te at 1.72 Å and 1 Se at 2.03 Å.", "The charge 0 is stable by only 0.01 eV, which is within this method's error, so it may not be stable at all."], "on_the_method": {"known_error": "This sort of defect wasn't checked systematically, but donors' levels deeper than 0.1 eV were 0.4 eV from measured ones on average, and anion vacancies' 0.2 eV."}}, "run_times": {"this_property": ["Our DFT code, r²SCAN DFPT permittivity and Born charges with their ground state (7 atoms, 96 k-points, further k-points of its own for the field's response): 13 s on 16 vCPUs (AMD EPYC).", "Our DFT code, RPA@r²SCAN dielectric matrix at one q-point with its ground state (7 atoms, 3 k-points, 753 empty bands, 150 eV screening cutoff): 17 s on 16 vCPUs (Intel Xeon).", "Our DFT code, DD-RSH-CAM single point (7 atoms, 45 k-points): 4.8 min on 16 vCPUs (Intel Xeon).", "Our DFT code, DD-RSH-CAM's screened stand-in single point with band energies (7 atoms, 45 k-points, bands at 8 k-points): 5.2 min on 16 vCPUs (Intel Xeon).", "Our DFT code, r²SCAN single point, 2 runs (7 atoms): 6 s (45 k-points) and 11 s (6×6×6 k-mesh) on 4 vCPUs (AMD EPYC).", "Our DFT code, r²SCAN single point with band energies, 3 runs (7 atoms, 45 k-points): from 6 s to 9 s (both of those: bands at 45 k-points) on 4 vCPUs (AMD EPYC), summing to 24 s.", "Our DFT code, HSE06 single point with band energies (7 atoms, 45 k-points, bands at 8 k-points): 3.1 min on 16 vCPUs (Intel Xeon).", "Our DFT code, r²SCAN single point with band energies (7 atoms, 108 k-points, bands at 4 k-points): 7 s on 4 vCPUs (Intel Xeon).", "Our DFT code, r²SCAN DFPT Γ-point phonons, permittivity and Born charges with their ground state (7 atoms, 96 k-points, further k-points of its own for the field's response): 39 s on 16 vCPUs (Intel Xeon).", "pydefect, finite-size charge corrections, 13 runs: 2 to 3 s each on 4 vCPUs (AMD EPYC), summing to 35 s.", "Its runs, timed or not, include those on the perfect crystal, and the semilocal search for the defect's structures."]}}